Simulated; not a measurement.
{"formula": "K3P6N11", "space_group": "P4_132", "property": "point defect", "of": {"defect": "N vacancy", "site": ["N", "12d", 0.125, 0.1976, 0.4476]}, "method": {"name": "HSE06 supercell at one k-point, with the atoms held where r²SCAN left them after a search in PBEsol, and corrected for its size", "program": "VASP 6.6.1, with our DFT code for the band gap and the permittivities, and pydefect 0.10.1 for the correction", "known_error": "Seven anion vacancies' levels were 0.5 eV from measured ones on average."}, "notes": ["Charges from +3 to −3 were calculated, in a supercell of 80 atoms whose images lie 10.4 Å apart. There, at one mean-value k-point, away from Γ, VASP relaxed 21 defect structures with PBEsol, and then, with r²SCAN, the best at each charge that the defect held. A relaxation stops, often at its first step in the second functional, once it is predicted to gain under 4 meV more in the first or 8 meV in the second, and that gain is counted. One that runs out of steps may have up to 50 meV left. The size correction (after Kumagai and Oba) uses a static permittivity of 8.5. Of three sites it is on the one that is lowest at a charge of +3, by 0.38 and 0.73 eV in PBEsol. Its other charges were started only there, and on another site its levels may differ.", "Only the nearest neighbours are listed, so longer bonds may be left out.", "The remaining notes are on the crystal's structure and ground state.", "The gap in r²SCAN is typically 20 to 30% too narrow, by our tests."], "caution": "Some of these results are doubtful; see the notes after them.", "structure": {"cell": {"a": 10.409}, "sites": [["K", "4a", 0.375, 0.375, 0.375], ["K", "8c", 0.7506, 0.7506, 0.7506], ["P", "24e", 0.0334, 0.8221, 0.5516], ["N", "8c", 0.2037, 0.2037, 0.2037], ["N", "12d", 0.125, 0.1976, 0.4476], ["N", "24e", 0.0139, 0.3556, 0.2791]], "relaxed_in": "r²SCAN", "starting_structure": "a calculated one from the Materials Project"}, "values": {"host_band_gap_eV": 5.39, "stable_charges": [1, 0, -1, -2, -3], "further_charges_may_be_stable": true, "transition_levels": [{"charges": "+1/0", "above_valence_band_eV": 3.11, "below_conduction_band_eV": 2.28}, {"charges": "0/-1", "above_valence_band_eV": 3.38, "below_conduction_band_eV": 2.01}, {"charges": "-1/-2", "above_valence_band_eV": 4.54, "below_conduction_band_eV": 0.85}, {"charges": "-2/-3", "above_valence_band_eV": 4.57, "below_conduction_band_eV": 0.82}]}, "ground_state": {"method": "r²SCAN", "program": "our DFT code", "energy_above_hull_meV_per_atom": 0, "magnetic_order": "none"}, "notes_on_the_results": {"notes": ["VASP then ran HSE06 on five of the defect's structures and on the perfect cell, with the atoms held. Those are the states that were stable in r²SCAN or might become so, and the hybrid hasn't tested any other charge. The valence-band top is the perfect cell's highest level, moved by r²SCAN's step from its k-point to the true top, and the gap of 5.4 eV is HSE06's by our DFT code.", "As the Fermi level rises through the gap, the defect's charge seems to go from +1 to 0, then −1, then −2, then −3. (+1/0) lies 3.11 eV above the valence-band top and 2.28 eV below the conduction-band bottom. (0/−1) lies 3.38 eV above the valence-band top and 2.01 eV below the conduction-band bottom. (−1/−2) lies 4.54 eV above the valence-band top and 0.85 eV below the conduction-band bottom. (−2/−3) lies 4.57 eV above the valence-band top and 0.82 eV below the conduction-band bottom.", "Counting from the valence-band top, the study from r²SCAN's energies, in the same gap, has (+1/0) at 3.03 eV; (0/−1) at 3.48 eV; (−1/−2) at 4.38 eV; (−2/−3) at 4.45 eV.", "At a charge of +1, its 2 nearest P (at first 1.63 Å away) move by under 0.05 Å on average. At a charge of 0, with one unpaired electron and 67% of the atoms' spin on two P and one N, its 2 nearest P (at first 1.63 Å away) move by under 0.05 Å on average. At a charge of −1, its 2 nearest P (at first 1.63 Å away) move about 0.05 Å inwards. At a charge of −2, with one unpaired electron and 53% of the atoms' spin on one P, one P atom nearby moves 1.1 Å, and then has 2 N at 1.64 to 1.70 Å. At a charge of −3, one P atom nearby moves 1.0 Å, and then has 2 N at 1.68 Å, while one other P atom moves 1.0 Å.", "The study in r²SCAN has these doubts, which the hybrid hasn't tested. A separate search, for the crystal's doping limits, found this defect lower, with a formation energy at the valence-band top of 5.43 eV at a charge of −1 and 9.84 eV at −2, though perhaps on another site. So a stable charge or a level may be missing or wrong here.", "The charge −2 is stable by only 0.02 eV, which is within this method's error, so it may not be stable at all. HSE06 often makes so wide a gap too narrow, by a few tenths of an eV or, in the widest, by over 2 eV, so levels may lie further from one edge or both than is given, and one just inside the true gap may be missed."]}, "run_times": {"this_property": ["Our DFT code, r²SCAN single point (80 atoms, 3×3×3 k-mesh): 14 s on 16 vCPUs (Intel Xeon).", "Our DFT code, HSE06 single point (80 atoms, 4 k-points): 1.7 min on 32 vCPUs (Intel Xeon).", "Our DFT code, r²SCAN single point with band energies (80 atoms, 3×3×3 k-mesh, bands at 4 k-points): 13 s on 16 vCPUs (AMD EPYC).", "Our DFT code, r²SCAN DFPT Γ-point phonons, permittivity and Born charges with their ground state (80 atoms, 3×3×3 k-mesh, further k-points of its own for the field's response): 4.7 min on 16 vCPUs (AMD EPYC).", "pydefect, finite-size charge corrections, 26 runs: 2 to 3 s each on 4 vCPUs, summing to 57 s.", "Its runs, timed or not, include those on the perfect crystal, and the semilocal search for the defect's structures."]}}